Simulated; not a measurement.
{"formula": "Ti3AlN", "space_group": "Pm-3m", "property": "core-level shift in X-ray photoemission", "of": {"line": "N 1s", "reference": "TiN, in space group 225"}, "method": {"name": "r²SCAN without spin–orbit coupling, with a core electron lifted to the Fermi level on one atom in a supercell of 40 atoms, and the valence electrons relaxed (ΔSCF). Our own script subtracts the reference crystal's result", "program": "VASP 6.6.1", "known_error": "In our tests on 43 lines of metals it missed the measured shifts by 0.3 eV on average, and Pd's and Pt's in intermetallics were about 0.6 too high."}, "notes": ["A positive shift is a higher binding energy than the reference's. The initial-state part is from the level's depth in the ground state, and the screening part is positive where the hole is screened less well than in the reference. Satellites, vibrations and surfaces are left out.", "The level's depth is from the crystal's own cell, and the screening part from two runs of the supercell with the same settings, with the hole and without. There the hole's atom is a species of its own, and the others may have softer PAW files.", "The reference was calculated at its measured structure.", "The remaining notes are on the crystal's structure and ground state.", "A real form can lie above another if it is made at high pressure or temperature. DFT can also misrank two forms, as r²SCAN puts rutile above anatase, and hcp Co above bcc."], "structure": {"cell": {"a": 4.111}, "sites": [["Ti", "3c", 0, 0.5, 0.5], ["Al", "1a", 0, 0, 0], ["N", "1b", 0.5, 0.5, 0.5]], "relaxed_in": "r²SCAN", "starting_structure": "a calculated one from the Materials Project"}, "values": {"binding_energy_from_the_fermi_level_eV": 397.21, "binding_energy_shift_eV": 0.04, "initial_state_part_eV": -0.01, "screening_part_eV": 0.05, "counted_from": "the Fermi level", "reference_counted_from": "the Fermi level"}, "ground_state": {"method": "r²SCAN", "program": "our DFT code", "energy_above_hull_meV_per_atom": 55, "magnetic_order": "none"}, "notes_on_the_results": {"notes": ["The remaining notes are on the crystal's structure and ground state.", "The crystal lies 55 meV per atom above another structure of this formula, one built by analogy with a form of Hf₃AlN, in space group Cmcm."]}, "run_times": {"this_property": ["VASP, r²SCAN ground state with its core levels, 2 runs: 32 s (5 atoms, 1,372 k-points) and 46 s (2 atoms, 22×22×22 k-mesh) on 16 vCPUs (AMD EPYC).", "VASP, r²SCAN ΔSCF core-level binding energy from a ground state and a core-hole run, 2 runs: 5.3 min (40 atoms, 54 k-points) and 6.1 min (54 atoms, 4×4×4 k-mesh) on 16 vCPUs (AMD EPYC).", "Together these used 3.4 vCPU-hours.", "Its runs, timed or not, include those on its reference."]}}